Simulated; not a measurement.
{"formula": "TmMnGe", "space_group": "Pnma", "property": "Bader charges", "method": {"name": "r²SCAN, with Bader's analysis of the density", "program": "our DFT code", "known_error": "In our tests on ten compounds of lanthanides with 4f in the core, our DFT code's charge on the lanthanide was 0.03 to 0.08 e higher than VASP's, and no other element's differed by more."}, "notes": ["A Bader charge is not an oxidation state: in a salt it's usually smaller, and in an alloy it also counts how the atoms share the space.", "Our own script averages the atoms' charges, and gives any maximum of the density on a bond between two like atoms of a non-metal or metalloid to those atoms.", "Electrons between the atoms, as in an electride, count as an atom's unless the density has a maximum there.", "The remaining notes are on the crystal's structure and ground state.", "Tm is calculated as trivalent, with its 4f electrons held in the core, so their moment and levels are left out. Its PAW file is pslibrary's, regenerated with an added f projector that was set by agreement with VASP.", "r²SCAN can give a metal moments that are too large, or that the real one lacks, and can choose the wrong order.", "r²SCAN's large moments on Mn made several metals' volumes over 5% too large in our tests."], "caution": "The crystal's structure or ground state is in some doubt; see the notes after the results.", "structure": {"cell": {"a": 6.948, "b": 4.082, "c": 8.1}, "sites": [["Tm", "4c", 0.0306, 0.25, 0.1799], ["Mn", "4c", 0.1371, 0.25, 0.5592], ["Ge", "4c", 0.265, 0.25, 0.8763]], "relaxed_in": "r²SCAN", "starting_structure": "a measured one from the Crystallography Open Database"}, "values": {"mean_charges_e": {"Tm": 1.49, "Mn": 0.2, "Ge": -1.69}, "mean_basin_volumes_Å3": {"Tm": 16.2, "Mn": 16.1, "Ge": 25.2}}, "ground_state": {"method": "r²SCAN", "program": "our DFT code", "energy_above_hull_meV_per_atom": 0, "magnetic_order_without_4f_moments": "antiferromagnetic"}, "notes_on_the_results": {"notes": ["The remaining notes are on the crystal's structure and ground state.", "In its magnetic order, a distortion strains the crystal by up to 1.1% and shifts atoms by up to 0.03 Å, which is averaged out in the structure that is given."]}, "run_times": {"this_property": ["Our DFT code, r²SCAN single point with Bader charges (24 atoms, 192 k-points, spin-polarised): 1.7 min on 16 vCPUs (AMD EPYC)."]}}